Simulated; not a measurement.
{"formula": "BaAu2BiSb", "space_group": "P2_1/m", "property": "band gap", "method": {"name": "HSE06, without phonons or spin–orbit coupling, but for the values that name the coupling", "program": "dft", "known_error": "In our tests HSE06 closed several narrow gaps, of up to 0.3 eV, and an optical one of 0.75 eV. A zero can also be false where the real crystal has a lower symmetry."}, "structure": {"cell": {"a": 4.922, "b": 4.797, "c": 11.527, "beta": 90.97}, "sites": [["Ba", "2e", 0.2361, 0.25, 0.2351], ["Au", "2e", 0.2442, 0.25, 0.6494], ["Au", "2e", 0.8123, 0.25, 0.0025], ["Bi", "2e", 0.7465, 0.25, 0.5002], ["Sb", "2e", 0.3067, 0.25, 0.8803]], "relaxed_in": "r²SCAN+rVV10", "starting_structure": "a calculated one from the Open Quantum Materials Database"}, "values": {"band_gap_eV": 0.0, "band_gap_with_spin_orbit_eV": 0.0}, "ground_state": {"method": "r²SCAN+rVV10", "program": "dft", "energy_above_hull_meV_per_atom": 0, "band_gap_eV": 0.0, "band_gap_with_spin_orbit_eV": 0.0, "magnetic_order": "none"}, "notes_on_the_results": {"notes": ["When HSE06 is made self-consistent with spin–orbit coupling, there is still no gap."]}, "run_times": {"this_property": ["HSE06 single point with band energies (10 atoms, 64 k-points, bands at 6 k-points): 39 s on 16 vCPUs (AMD EPYC).", "r²SCAN+SOC single point with band energies (10 atoms, 100 k-points, with a search for the band edges over many further k-points): 54 s on 16 vCPUs (AMD EPYC).", "HSE06+SOC single point with band energies (10 atoms, 64 k-points, bands at 3 k-points): 3.5 min on 32 vCPUs (AMD EPYC).", "r²SCAN single point (10 atoms, 32 k-points): 9 s on 4 vCPUs (Intel Xeon).", "r²SCAN single point (10 atoms, 294 k-points): 12 s on 16 vCPUs (AMD EPYC).", "r²SCAN single point with band energies (10 atoms, 168 k-points, bands at 244 k-points): 16 s on 16 vCPUs (AMD EPYC).", "Together these used 2.4 vCPU-hours."]}}